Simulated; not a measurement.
{"step": "HCHO* → CH2* + O*", "face": "NiAl(100)", "about": "Part of a network of reactions for the thermal atomic layer deposition of NiAl on itself. The slab was cut from the crystal at rev-vdW-DF2's lattice (a = 2.881 Å), and is 8.6 Å thick, with its lowest 57% of atoms held and Al outermost. In rev-vdW-DF2 its surface energy is 26% above that of the lowest face that was tried, (110), at chemical potentials midway between those of the film's equilibria with its two neighbouring solids. In rev-vdW-DF2's tests of this slab with Cl, CO and an adatom, a finer k-mesh than the energies' moved an energy of adsorption by up to 0.02 eV (1.4%), a wider cell (where the site was the same) by 0.007 eV (0.4%), and more held layers by 0.03 eV (1.9%), where the percentages are of those energies' mean size.", "method": "Plane-wave PAW DFT in our DFT code. rev-vdW-DF2 made the structures and vibrations, from starts that learned potentials proposed, and r²SCAN+rVV10, optB88-vdW and RPBE are single points on those structures. optB88-vdW is close kin to rev-vdW-DF2, so their agreement shows little, and RPBE has no dispersion, so it binds large fragments too weakly. A star marks what is adsorbed. Each fragment is alone in its cell on a clean face, where a film that grows is crowded and rough. Energies are electronic, with no zero-point energy unless they say so. The slab is Al48Ni36, with its lowest 48 atoms held, in a cell of 1.00 nm² by 25 Å, with a dipole correction. Its k-mesh is 2×2 shifted for structures and 3×3 shifted for energies, which are extrapolated from a Gaussian smearing of 0.2 eV. Each energy had a search for lower electronic states. rev-vdW-DF2's also tested for a magnet, and the other methods have spin only where it found one. Wavenumbers are with the slab held still, so by the reduced mass the stretch of a bond to one of its atoms is too low, by up to about half where that atom is much the lighter. Reactants and products are each at their lowest found, and apart, from runs that aren't among those timed here. Free molecules and solids were relaxed in rev-vdW-DF2 too, in cells and meshes of their own, and each method has one cutoff for them and the slab. Atoms count as bonded within 1.22 times the sum of their covalent radii plus 0.1 Å, and hollows of different stacking aren't told apart.", "search": "The learned potential PET-MAD began 18 scans and 40 guesses with the bonds half made, and refined the lowest, which it also tried at 24 other places. Another learned potential climbed from 32 copies of the lowest tops. DFT tried 1 of the lowest paths, and a lower one may exist. Moves between sites and conformers are taken to be faster than the step. One calculator jumped between all these structures, which is the likely cause of any warning on its trajectory's energy.", "known_errors": ["Against 15 barriers of small molecules on Ru, Rh, Ir and NiAl, derived from measurements (three are those of functionals that match molecular beams, one of them RPBE), the mean absolute error was 0.41 eV (46% of the mean size) in rev-vdW-DF2, 0.50 (55%) in r²SCAN+rVV10, 0.35 (39%) in optB88-vdW and 0.16 (18%) in RPBE. On average rev-vdW-DF2 put the 7 from the gas 0.56 eV (77%) too low, the 5 splittings on the surface 0.29 eV (31%) too low and the 3 recombinations 0.28 eV (22%) too high. In rev-vdW-DF2, 29 differences between them of over 0.2 eV (0.87 on average) were 58% off, and 86% had the right sign. So rev-vdW-DF2 missed our pass mark (0.2 eV and 25%, with differences under 50% off and 85% right in sign). RPBE met it. Trends between faces are barely tested. No measured case had a halogen, a precursor or a large ligand, or was on Mo or a silicide.", "A random 162 steps were searched again on PET-MAD alone, about three times as hard and from another seed. In rev-vdW-DF2 its top was over 0.1 eV lower (about 14% of a typical barrier) in 24, and that much higher in 11. Only 10 of the lower ones were converged saddles that lead to the products, and those were at most 0.5 eV lower.", "As a test of the program alone, VASP made r²SCAN+rVV10 single points on the same structures for 1099 steps of smaller fragments without spin. Its barriers differed from our DFT code's by a mean 0.004 eV (0.6% of their mean size), and by at most 0.03."], "outcome": "The top is a saddle that was converged on DFT's forces, with a negative curvature along its mode. DFT relaxations from its two sides gave the structures before and after it. Those could stop at 0.05 eV/Å, so either may be a shelf and no true minimum.", "top_above_the_reactants_eV": {"rev-vdW-DF2": 0.71, "r²SCAN+rVV10": 0.8, "optB88-vdW": 0.64, "RPBE": 0.71, "range": "0.16 eV, 22% of their mean size (0.16 eV without RPBE)"}, "top_above_the_free_molecule_eV": {"rev-vdW-DF2": -2.01, "r²SCAN+rVV10": -2.16, "optB88-vdW": -2.17, "RPBE": -1.33, "range": "0.84 eV, 44% of their mean size (0.16 eV without RPBE)", "signs": "agree"}, "reaction_energy_eV": {"rev-vdW-DF2": -1.35, "r²SCAN+rVV10": -1.36, "optB88-vdW": -1.47, "RPBE": -1.41, "range": "0.12 eV, 9% of their mean size (0.12 eV without RPBE)", "signs": "agree"}, "rates": {"about": "By transition-state theory, at kT/h over the highest in free energy of the top and the two sides, with no tunnelling, diffusion or count of equivalent paths. Where two fragments meet, a constant is per site, and is to be multiplied by both coverages. The adsorbate's atoms vibrate harmonically on a rigid slab, with imaginary modes and those under 50 cm⁻¹ raised to that, which understates the entropy of what is loosely bound.", "°C": [200, 300, 400], "forward": {"rev-vdW-DF2_zero_point_change_to_the_top_eV": -0.09, "rev-vdW-DF2_prefactor_over_the_top_at_300_°C_per_s": "1.7e+13", "log10_rate_constant_per_s": {"rev-vdW-DF2": [6.5, 7.8, 8.7], "r²SCAN+rVV10": [5.6, 7.0, 8.0], "optB88-vdW": [7.3, 8.4, 9.2], "RPBE": [6.6, 7.8, 8.7], "range": [1.7, 1.4, 1.2], "range_without_RPBE": [1.7, 1.4, 1.2]}}, "backward": {"rev-vdW-DF2_zero_point_change_to_the_top_eV": -0.04, "rev-vdW-DF2_prefactor_over_the_top_at_300_°C_per_s": "1.2e+13", "log10_rate_constant_per_s": {"rev-vdW-DF2": [-8.6, -4.8, -2.1], "r²SCAN+rVV10": [-9.6, -5.6, -2.8], "optB88-vdW": [-9.1, -5.2, -2.5], "RPBE": [-9.1, -5.2, -2.4], "range": [1.0, 0.8, 0.7], "range_without_RPBE": [1.0, 0.8, 0.7]}}, "from_the_gas": {"about": "Of an ideal gas that is trapped at every collision, and then either leaves or takes this step, on 15 sites a nm².", "collisions_per_site_and_s_at_10_Pa": [15000.0, 13000.0, 12000.0], "log10_chance_per_collision": {"rev-vdW-DF2": [0.0, 0.0, 0.0], "r²SCAN+rVV10": [0.0, 0.0, 0.0], "optB88-vdW": [0.0, 0.0, 0.0], "RPBE": [0.0, 0.0, 0.0], "range": [0.0, 0.0, 0.0], "range_without_RPBE": [0.0, 0.0, 0.0]}}}, "in_rev-vdW-DF2": {"apart": {"HCHO*": "C to 1 Al; O to 2 Al", "CH2*": "C to 2 Al", "O*": "O to 2 Al"}, "along_the_path": {"before": {"eV_against_the_top_on_the_structures_mesh": -0.7, "parting_C1–O4_Å": 1.5, "bonded": "C to 1 Al; O to 2 Al"}, "top": {"eV_against_the_top_on_the_structures_mesh": 0.0, "parting_C1–O4_Å": 2.17, "bonded": "C to 1 Al; O to 2 Al"}, "after": {"eV_against_the_top_on_the_structures_mesh": -1.96, "parting_C1–O4_Å": 3.11, "bonded": "C to 2 Al; O to 2 Al"}}, "at_the_top": {"bonds_to_the_slab_Å": {"C1–Al(s)": [1.97], "O4–Al(s)": [1.8, 1.82]}, "own_bonds_Å": {"C1–H2": 1.1, "C1–H3": 1.1}, "bader_charge_e": -2.1, "bader_charges_e": {"C1": -0.68, "H2": 0.03, "H3": 0.04, "O4": -1.5}, "work_function_eV": {"clean": 4.22, "with_it": 4.22}, "largest_move_of_a_slab_atom_Å": 0.22, "wavenumbers_cm-1": "319i 130 178 412 481 503 533 593 854 1333 2972 3051", "structure_Å": "C1 0.00 0.00 1.84; H2 -0.25 -0.91 2.41; H3 -0.04 0.88 2.50; O4 -2.07 0.39 1.31; Al(s) 0.91 -0.02 0.09; Al(s) -2.97 -0.67 0.12; Al(s) -1.53 1.56 0.06"}}, "notes": ["No barrier was sought between the gas and its adsorbed state."], "run_times": ["a search for a fragment's poses with the learned potential PET-MAD (88 atoms): 134 s on 16 vCPUs (AMD EPYC).", "a search for a step's saddles with the learned potential PET-MAD (88 atoms): 896 s on 16 vCPUs (AMD EPYC).", "rev-vdW-DF2 search for a saddle and its ends in our DFT code, with the learned potential PET-MAD choosing the steps (88 atoms): 375 s on 16 vCPUs (AMD EPYC).", "rev-vdW-DF2 relaxation of a slab in our DFT code (84 atoms): 53 s on 16 vCPUs (Intel Xeon).", "rev-vdW-DF2 single point on a slab in our DFT code, with a search for lower electronic states, 3 runs (84 to 88 atoms): 25 to 516 s each on 16 vCPUs (AMD EPYC, Intel Xeon).", "r²SCAN+rVV10 single point on a slab in our DFT code, with a search for lower electronic states, 2 runs (84 to 88 atoms): 159 to 214 s each on 16 vCPUs (Intel Xeon).", "optB88-vdW single point on a slab in our DFT code, with a search for lower electronic states, 2 runs (84 to 88 atoms): 37 to 48 s each on 16 vCPUs (AMD EPYC).", "RPBE single point on a slab in our DFT code, with a search for lower electronic states, 2 runs (84 to 88 atoms): 58 to 93 s each on 16 vCPUs (Intel Xeon).", "searches for saddles and their ends with a learned potential, and not DFT (88 atoms): 12 s on one shared H100.", "rev-vdW-DF2 force constants of an adsorbate by finite differences in our DFT code (88 atoms): 310 s on 16 vCPUs (AMD EPYC)."]}